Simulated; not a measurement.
{"formula": "Bi4Te3Se3", "space_group": "R3m", "property": "surface energy and band edges", "of": {"face": "(0 0 0 1)", "terminations": ["Se, with Bi at 1.49 Å beneath it as cut", "Te, with Bi at 1.77 Å, Se at 3.65 Å, Bi at 5.50 Å, Te at 7.28 Å and Te at 10.39 Å beneath it as cut"]}, "method": {"name": "r²SCAN+rVV10 on a slab", "program": "dft"}, "notes": ["The cut breaks no bond between nearest neighbours.", "The slab's two sides differ, so its energy and stress are their means, and any pair of numbers is in the order of the terminations.", "The slab is bare and stoichiometric. A learned potential (PET-OMat) chose its cut.", "The values leave out spin–orbit coupling.", "The remaining notes are on the crystal's structure and ground state.", "The ground state's two gaps alone don't show whether spin–orbit coupling has inverted the bands.", "Without spin–orbit coupling, the gap in r²SCAN+rVV10 of a compound of Pb, Bi or Po can be far wider than the real one, as it is in PbTe and Bi₂Te₃.", "With spin–orbit coupling a gap in r²SCAN+rVV10 is usually too narrow, unless the bands are inverted, so it needn't be nearer the real one than the gap without."], "caution": "Some of these results are doubtful; see the notes after them.", "values": {"mean_surface_energy_J_per_m2": null, "ionisation_energy_eV": null, "electron_affinity_eV": null}, "structure": {"cell": {"a": 4.264, "c": 60.932}, "sites": [["Bi", "3a", 0, 0, 0], ["Bi", "3a", 0, 0, 0.1012], ["Bi", "3a", 0, 0, 0.4961], ["Bi", "3a", 0, 0, 0.6054], ["Te", "3a", 0, 0, 0.1919], ["Te", "3a", 0, 0, 0.6957], ["Te", "3a", 0, 0, 0.9095], ["Se", "3a", 0, 0, 0.3024], ["Se", "3a", 0, 0, 0.4101], ["Se", "3a", 0, 0, 0.7985]], "relaxed_in": "r²SCAN+rVV10", "starting_structure": "a calculated one from the Materials Project", "slab": {"atoms": 20, "thickness_A": 40.6, "surface_cell": {"a": 4.26, "b": 4.26, "gamma": 120.0}}}, "ground_state": {"method": "r²SCAN+rVV10", "program": "dft", "energy_above_hull_meV_per_atom": 1, "magnetic_order": "none"}, "notes_on_the_results": {"notes": ["As cut, the slab seems to have an electric field inside, from a polar cut or from charge that passes between its sides, and it wasn't relaxed. Another termination of this face needn't have one. Such a field tilts a slab's levels, and makes its energy depend on its thickness. So its figures are unreliable, and none is given as a value."], "on_the_method": {"known_error": "None applies, since it gives no value."}}, "run_times": {"this_property": ["The learned potential PET-OMat, first guess at the structure, which DFT may not use (10 atoms): 8 s on 4 vCPUs (Intel Xeon).", "The learned potential PET-OMat, screening and relaxations of candidate slabs (at most 128 atoms, 14 faces): 3.5 min on 16 vCPUs (Intel Xeon).", "r²SCAN+rVV10 single point, 4 runs: from 15 s (20 atoms, 49 k-points, cell with vacuum) to 36 s (10 atoms, 676 k-points) on 16 vCPUs (AMD EPYC), summing to 98 s.", "r²SCAN+rVV10 single point (10 atoms, 98 k-points): 24 s on 4 vCPUs (Intel Xeon 6975P-C).", "r²SCAN+rVV10 single point with band energies, 2 runs (10 atoms, bands at 1 k-point): 7 s (49 k-points) and 8 s (64 k-points) on 4 vCPUs (AMD EPYC).", "HSE06 single point with band energies (10 atoms, 49 k-points, bands at 1 k-point): 46 s on 16 vCPUs (AMD EPYC).", "Together these used 97 vCPU-minutes.", "These runs were for 2 cuts of its faces together."]}}